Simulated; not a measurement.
{"subject": "InGaZnO₄ with Ti on 4% of the Zn sites (4.9×10²⁰ cm⁻³)", "series": ["Dopants on 4% of the Zn sites of InGaZnO₄ (4.9×10²⁰ cm⁻³)", "Ti on Zn in InGaZnO₄"], "host": {"name": "InGaZnO₄", "space_group": "R3m", "conventional_vectors_ang": {"a": [-1.655, 2.867, 0.0], "b": [3.311, 0.0, 0.0], "c": [0.0, 0.0, -25.765]}, "about": "Its lattice was relaxed beforehand in our DFT code, with r²SCAN. It's a crystal with its Ga and Zn in separate layers. Real IGZO has those mixed, and in transistors is mostly amorphous.", "conduction_edge_at": "Γ", "valence_edge_at": "0.33 of the way from Γ to Z"}, "cell": {"about": "One neutral dopant in a periodic cell with the undoped lattice, so the dopants form an ordered array, all of them substitutional, with no pairs, clusters or compensating defects. It doesn't show whether so much can be dissolved, or how much of it would be active in a real sample. In particular, one neutral dopant can't form a negative DX centre by taking another's electron.", "formula": "Zn24In25Ga25O100Ti", "nearest_dopants_apart_ang": 12.8, "vectors_ang": [[0.0, -9.557, -8.588], [8.277, -4.779, 8.588], [-8.277, -4.779, 8.588]]}, "structure": {"method": "r²SCAN in VASP 6.6.1 (our patched build), on a k-mesh of 3×3×3, through Γ, with our own optimiser. PBEsol first relaxed 6 starts with no symmetry in a cell of 63 atoms: the dopant on its site, with its neighbours moved out or in, with a bond broken in either of two ways, and shaken. r²SCAN then relaxed the lowest few there, each with the symmetry that it nearly had, and the best once more with no symmetry and a bond stretched. That search was repeated in a cell of 28 atoms, where free electrons cost more, and its best form, if new, was tried too. The lowest, and up to five others that might be lower at this concentration, were then relaxed in this cell. A form with less symmetry is taken only if it's lower by about 0.03 eV. In r²SCAN, a dopant whose valence differs from the replaced atom's began with a moment, and unless one is given lost it, or was lower without it. A hybrid's own relaxation, which wasn't run, might trap a carrier that this leaves free.", "known_error": "The search can miss a lower form for a dopant with two or more spare electrons. ", "site": "Zn site, beside 4 O", "point_group": "3m", "keeps_the_site's_symmetry": true, "dopant's_move_ang": 0.04, "bonds_ang": ["O 1.856", "O 1.856", "O 1.856", "O 1.858"], "the_replaced_atom's_bonds_ang": ["O 1.969", "O 1.993", "O 1.993", "O 1.993"], "atoms_near_the_dopant_ang": ["Ti 0.000 0.000 0.000", "O 0.000 1.809 0.413", "O -1.567 -0.904 0.413", "O 1.567 -0.904 0.413", "O 0.000 0.000 -1.858", "O 0.000 0.000 2.314", "Ga 0.000 1.918 2.590", "Ga -1.661 -0.959 2.590", "Ga 1.661 -0.959 2.590", "Zn 3.374 0.018 -0.059", "Zn -3.374 0.018 -0.059", "Zn -1.672 -2.931 -0.059", "Zn 1.672 -2.931 -0.059", "Zn 1.702 2.913 -0.059", "Zn -1.702 2.913 -0.059", "In 0.000 1.951 -3.094", "In -1.690 -0.976 -3.094", "In 1.690 -0.975 -3.094", "O -3.301 1.906 0.514", "O 3.301 1.906 0.514", "O 0.000 -3.812 0.514", "O 3.310 -0.004 -2.016", "O -3.310 -0.004 -2.016", "O -1.658 -2.865 -2.016", "O 1.658 -2.865 -2.016", "O 1.652 2.868 -2.016", "O -1.652 2.868 -2.016", "O -1.662 -2.826 2.410", "O 1.662 -2.826 2.410", "O -1.616 2.852 2.410", "O 1.616 2.852 2.410", "O -3.278 -0.026 2.410", "O 3.278 -0.026 2.410"]}, "lattice_strain": {"method": "r²SCAN in VASP 6.6.1 (our patched build): the doped cell's stress, less the undoped cell's and corrected for the plane waves' cutoff and the forces left on its atoms, over the host's stiffness. This is the strain that would free the cell, to first order, averaged over the dopant's orientations. It includes the free carriers' own effect. The bands below are at the undoped lattice, and the gap's further change is the undoped host's under this strain, in r²SCAN.", "known_error": "Against measured lattices, for 17 dopants in Si, Ge, diamond, GaAs, GaSb and two oxides, the median error in the strain over the dopants' density was 0.25 Å³, or 9%, with every sign right, which passed our check. In those oxides, Nb's in SrTiO₃ was 1% too large, and Sn's in In₂O₃ 37% too small. It has no layered host.", "mean_linear_strain_percent": 0.17, "by_axis_percent": {"across c": 0.147, "along c": 0.216}, "linear_strain_over_the_dopants'_density_ang3": 3.47, "gap's_further_change_eV": -0.021}, "bands": {"method": "Each method is a self-consistent run in VASP 6.6.1 (our patched build) on the structure above, with a Gaussian smearing of 0.08 eV and no spin–orbit coupling. Our own script unfolds its orbitals by projecting them on the host's Bloch states. A doped cell's band edge is where most of the weight of the host's edge state has gone, so the dopant's own states may lie in the gap beyond it. Where the dopant splits degenerate states, an edge or valley is the mean of those that fold onto one k-point of the cell. Changes are from the same cell with no dopant, and an edge's own shift is against the mean potential at the cores of the host's atoms beyond the dopant's neighbours. A share on an atom is that of the weight within all the atoms' spheres. Carriers count as free where over half of their orbital (or 35%, if that gives a whole number of them) lies on the host's few states nearest the edge, or nearly all on its nearest dozen, and the edge itself holds some. Two filled orbitals that share one such state evenly count as one. The plane waves reach 430 eV, with the PAW files Ga_d_GW, In_d_GW, O_GW, Ti_sv and Zn_GW. The undoped host's Fermi surface for that many carriers comes from fine k-meshes of its primitive cell, in the same method, at 0 K, and gives the rigid bands' values. The unfolded band's shift and slope at one pair of k-points then give the values with the dopant, and those with the same carriers in a uniform background in its place. Those points lie away from the array's Bragg planes, on HSE06's surface for the nearest of 0.5, 1, 2 or 3 carriers in the cell. An ordered array also slows an orbital just by mixing in the host's states that it folds nearby, as a random alloy wouldn't. So the slope is divided by that which the same mixture of up to 14 of the nearest would have in the rigid bands. The Fermi level and the edges keep the array's repulsion between those states, except among nearly level ones, whose mean is taken. The optical mass is ne²/ε₀ωp², with ωp unscreened, so a measured plasma edge lies lower by about √ε∞. It has no enhancement by phonons. None of these functionals has the carriers' dynamical screening, which narrows a real doped crystal's gap, and only the hybrid has part of their exchange. The absorption edge is the lowest vertical transition that the carriers don't block, whether or not it's allowed, with no excitons or band tails. The band that holds no carriers is taken to shift as its edge does. The array folds host states near the conduction edge onto each other, and the dopant's self-consistent potential mixes them. The scattering potential is the root-mean-square matrix element between those that first become nearly level, about 0.80 eV from the edge and 0.50 Å⁻¹ apart, times the cell's volume. Where a second band is nearly level at the same wavevector, the mean includes the element with it too, which may be zero by symmetry. In the Born approximation the rate of scattering between them goes as its square. It isn't a mobility, and says nothing of scattering between other states. It's left out where the dopant mixes them strongly with further levels. Levels are from the doped cell's valence edge, and their ranges are over the k-points that were run. The dopant's own are the states with over a quarter of their weight on it, within the energies that were looked at.", "known_error": "The masses missed our check against measured plasma energies: for 10 pairs of host and dopant, HSE06's median error was 32%, and the meta-GGAs' 19 to 34%. In HSE06, Mo in In₂O₃ got no mass, and counts as a miss. P in Ge was within 1%, Sn in In₂O₃ about 10% too light, C in GaAs 45% too heavy, and Nb in SrTiO₃ 65% too light. Two labs' masses for Al in ZnO themselves differ by a factor of 1.8. The rise of the absorption edge, or of the Fermi level over the valence edge, missed our check: for 10 donors in oxides and GaN, HSE06's was always above the measured one, by a median of 0.24 eV, or 82%, and the meta-GGAs' by 0.23 to 0.29 eV. It had the right order in 39 of the 41 pairs of one lab's samples that differ by over 0.05 eV. The gap's narrowing by carriers missed our check: for Si in β-Ga₂O₃ and Zn in GaAs, HSE06 gave only about 12% of that inferred from measurements, and the meta-GGAs about 5%. In our tests on F in ZnO and Al in Si, a cutoff of 620 eV with finer grids moved the meta-GGAs' change of gap, Fermi level and mass by at most 1%. For Al in 54 atoms of Si, a finer k-mesh moved HSE06's by 3%, 1% and under 1%. The array's shape matters. For 147 dopants in two shapes of cell, scaled to one concentration, r²SCAN's change of gap differed by a median of 0.012 eV (28% of it), and for one in ten by over 0.04 eV, or more than its own size. Between two shapes of cell, for 120 donors and acceptors in r²SCAN, the dopant's effect on the Fermi level differed by a median of 0.006 eV (2% of its depth), and for one in ten by over 0.04 eV (9%). Its effect on the mass differed by under 4% of the mass for nine in ten.", "r²SCAN, a meta-GGA": {"k_mesh": "3×3×3, through Γ", "spin": "It was run without spin.", "outcome": "Each dopant gives 2 free electrons to the host's conduction band, or 9.8×10²⁰ cm⁻³.", "undoped_gap_eV": 1.749, "gap_change_eV": 0.001, "conduction_edge": {"shift_eV": -0.019, "weight_kept_percent": 99, "on_the_dopant_percent": 0.2}, "valence_edge": {"shift_eV": -0.021, "weight_kept_percent": 82, "on_the_dopant_percent": 0.1}, "free_electrons": {"with_the_dopant": {"fermi_level_above_the_conduction_edge_eV": 1.109, "fermi_level_above_the_valence_edge_eV": 2.859, "absorption_edge's_rise_eV": 1.112, "optical_mass_in_electron_masses": 0.424, "unscreened_plasma_energy_eV": 1.79}, "undoped_in_a_uniform_background": {"gap_change_eV": -0.002, "fermi_level_above_the_conduction_edge_eV": 1.14, "absorption_edge's_rise_eV": 1.141, "optical_mass_in_electron_masses": 0.412, "unscreened_plasma_energy_eV": 1.81}, "undoped_with_rigid_bands": {"fermi_level_above_the_conduction_edge_eV": 1.135, "absorption_edge's_rise_eV": 1.137, "optical_mass_in_electron_masses": 0.414, "optical_mass_by_axis": {"across c": 0.411, "along c": 0.422}, "unscreened_plasma_energy_eV": 1.81, "states_at_the_fermi_level_per_eV_cm3": 1.7e+21}}, "band_at_the_fermi_surface": {"slope_over_the_undoped_band's": 0.98, "with_only_the_seven_nearest_put_down_to_the_array": 0.97, "with_the_array's_own_slowing": 0.96, "weight_kept_percent": 97, "on_the_dopant_percent": 0.5, "on_the_replaced_atom_when_undoped_percent": 0.3}, "scattering_potential_for_electrons_eV_ang3": 33.0, "dopant's_own_levels": [{"shell": "d", "lies": "in the conduction band", "mean_eV": 3.37, "range_eV": [3.35, 3.4], "filled_percent": 0, "on_the_dopant_percent": 74}, {"shell": "d", "lies": "in the conduction band", "mean_eV": 4.51, "range_eV": [4.38, 4.59], "filled_percent": 0, "on_the_dopant_percent": 59}], "energies_looked_at_eV": [-1.2, 5.3]}, "TASK, a meta-GGA made for band gaps": {"k_mesh": "3×3×3, through Γ", "spin": "It was run without spin.", "outcome": "Each dopant gives 2 free electrons to the host's conduction band, or 9.8×10²⁰ cm⁻³.", "undoped_gap_eV": 2.669, "gap_change_eV": -0.02, "conduction_edge": {"shift_eV": -0.051, "weight_kept_percent": 99, "on_the_dopant_percent": 0.2}, "valence_edge": {"shift_eV": -0.031, "weight_kept_percent": 83, "on_the_dopant_percent": 0.1}, "free_electrons": {"with_the_dopant": {"fermi_level_above_the_conduction_edge_eV": 1.027, "fermi_level_above_the_valence_edge_eV": 3.676, "absorption_edge's_rise_eV": 1.01, "optical_mass_in_electron_masses": 0.433, "unscreened_plasma_energy_eV": 1.77}, "undoped_in_a_uniform_background": {"gap_change_eV": -0.027, "fermi_level_above_the_conduction_edge_eV": 1.061, "absorption_edge's_rise_eV": 1.037, "optical_mass_in_electron_masses": 0.416, "unscreened_plasma_energy_eV": 1.8}, "undoped_with_rigid_bands": {"fermi_level_above_the_conduction_edge_eV": 1.051, "absorption_edge's_rise_eV": 1.053, "optical_mass_in_electron_masses": 0.423, "optical_mass_by_axis": {"across c": 0.415, "along c": 0.441}, "unscreened_plasma_energy_eV": 1.79, "states_at_the_fermi_level_per_eV_cm3": 1.7e+21}}, "band_at_the_fermi_surface": {"slope_over_the_undoped_band's": 0.98, "with_only_the_seven_nearest_put_down_to_the_array": 0.97, "with_the_array's_own_slowing": 0.95, "weight_kept_percent": 95, "on_the_dopant_percent": 1.0, "mostly_in_its_shell": "d", "on_the_replaced_atom_when_undoped_percent": 0.3}, "scattering_potential_for_electrons_eV_ang3": 42.0, "dopant's_own_levels": [{"shell": "d", "lies": "in the conduction band", "mean_eV": 3.84, "range_eV": [3.81, 3.87], "filled_percent": 2, "on_the_dopant_percent": 76}, {"shell": "d", "lies": "in the conduction band", "mean_eV": 5.01, "range_eV": [4.88, 5.1], "filled_percent": 0, "on_the_dopant_percent": 57}, {"shell": "d", "lies": "in the conduction band", "mean_eV": 5.73, "range_eV": [5.39, 5.95], "filled_percent": 0, "on_the_dopant_percent": 38}], "energies_looked_at_eV": [-1.2, 6.1]}, "LAK, a meta-GGA made for gaps and bonding": {"k_mesh": "3×3×3, through Γ", "spin": "It was run without spin.", "outcome": "Each dopant gives 2 free electrons to the host's conduction band, or 9.8×10²⁰ cm⁻³.", "undoped_gap_eV": 1.98, "gap_change_eV": 0.009, "conduction_edge": {"shift_eV": -0.012, "weight_kept_percent": 99, "on_the_dopant_percent": 0.2}, "valence_edge": {"shift_eV": -0.021, "weight_kept_percent": 82, "on_the_dopant_percent": 0.1}, "free_electrons": {"with_the_dopant": {"fermi_level_above_the_conduction_edge_eV": 1.079, "fermi_level_above_the_valence_edge_eV": 3.068, "absorption_edge's_rise_eV": 1.09, "optical_mass_in_electron_masses": 0.427, "unscreened_plasma_energy_eV": 1.78}, "undoped_in_a_uniform_background": {"gap_change_eV": 0.012, "fermi_level_above_the_conduction_edge_eV": 1.109, "absorption_edge's_rise_eV": 1.122, "optical_mass_in_electron_masses": 0.414, "unscreened_plasma_energy_eV": 1.81}, "undoped_with_rigid_bands": {"fermi_level_above_the_conduction_edge_eV": 1.107, "absorption_edge's_rise_eV": 1.108, "optical_mass_in_electron_masses": 0.416, "optical_mass_by_axis": {"across c": 0.411, "along c": 0.424}, "unscreened_plasma_energy_eV": 1.8, "states_at_the_fermi_level_per_eV_cm3": 1.7e+21}}, "band_at_the_fermi_surface": {"slope_over_the_undoped_band's": 0.97, "with_only_the_seven_nearest_put_down_to_the_array": 0.97, "with_the_array's_own_slowing": 0.96, "weight_kept_percent": 97, "on_the_dopant_percent": 0.5, "mostly_in_its_shell": "d", "on_the_replaced_atom_when_undoped_percent": 0.3}, "scattering_potential_for_electrons_eV_ang3": 38.0, "dopant's_own_levels": [{"shell": "d", "lies": "in the conduction band", "mean_eV": 3.51, "range_eV": [3.49, 3.54], "filled_percent": 0, "on_the_dopant_percent": 79}, {"shell": "d", "lies": "in the conduction band", "mean_eV": 4.58, "range_eV": [4.44, 4.71], "filled_percent": 0, "on_the_dopant_percent": 50}, {"shell": "d", "lies": "in the conduction band", "mean_eV": 5.24, "range_eV": [5.06, 5.38], "filled_percent": 0, "on_the_dopant_percent": 37}], "energies_looked_at_eV": [-1.2, 5.5]}, "no_result": {"HSE06": "It wasn't run in this cell."}, "agreement": "The methods agree on the number of free carriers. At the undoped lattice the gap changes by no more than 0.01 eV in r²SCAN and LAK, and narrows in TASK. Against the rigid bands', the optical mass changes by no more than 8% in r²SCAN, TASK and LAK."}, "run_times": ["PBEsol relaxation of a doped cell in VASP, 12 runs (28 to 63 atoms): 164 to 1,609 s each on 8 vCPUs (AMD EPYC, Intel Xeon).", "r²SCAN relaxation of a doped cell in VASP, 13 runs (28 to 175 atoms): 252 to 43,164 s each on 32 vCPUs (AMD EPYC, Intel Xeon).", "r²SCAN relaxation of a doped cell in VASP, 2 runs (28 atoms): 1,656 to 2,009 s each on 16 vCPUs (AMD EPYC).", "r²SCAN bands of the doped cell in VASP (175 atoms): 4,124 s on 32 vCPUs (AMD EPYC).", "r²SCAN bands of the undoped cell in VASP (175 atoms): 3,316 s on 32 vCPUs (Intel Xeon).", "r²SCAN bands of the undoped cell with carriers in a uniform background in VASP (175 atoms): 5,846 s on 32 vCPUs (AMD EPYC).", "TASK bands of the doped cell in VASP (175 atoms): 8,601 s on 32 vCPUs (Intel Xeon).", "TASK bands of the undoped cell in VASP (175 atoms): 14,396 s on 32 vCPUs (AMD EPYC).", "TASK bands of the undoped cell with carriers in a uniform background in VASP (175 atoms): 10,469 s on 32 vCPUs (AMD EPYC).", "LAK bands of the doped cell in VASP (175 atoms): 3,276 s on 32 vCPUs (Intel Xeon).", "LAK bands of the undoped cell in VASP (175 atoms): 4,098 s on 32 vCPUs (AMD EPYC).", "LAK bands of the undoped cell with carriers in a uniform background in VASP (175 atoms): 6,181 s on 32 vCPUs (AMD EPYC).", "r²SCAN stress of the doped cell in VASP (175 atoms): 8,272 s on 32 vCPUs (AMD EPYC).", "r²SCAN stress of the undoped cell in VASP (175 atoms): 6,287 s on 32 vCPUs (AMD EPYC)."]}